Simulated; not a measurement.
{"material": "Fd-3m LaPt₂(100) on Pm-3n Nb₃Pt(100)", "family": "joints between two conductors", "design": {"substrate": "Nb3Pt", "film": "LaPt2", "fit": 1}, "method": "One abrupt interface between two stoichiometric slabs in vacuum, at 0 K, with the film strained to the substrate. Indices are on the axes of each space group's standard setting. Each crystal was relaxed beforehand in r²SCAN+rVV10 in VASP. The learned potential PET-MAD ranked its faces and endings, and with D3 chose the arrangement, and but for magnetic metals and some other magnets set the film's thinning and inner displacements and each slab's far face, which DFT holds as they are. r²SCAN+rVV10 in our DFT code (PAW, 480 eV, dipole correction) relaxed up to 6 Å on each side of the interface, and the same atoms of each slab alone, for up to three pairs of endings. The values are those of the pair with the highest work of separation less the cost of its two cuts, which is the potential's less what the bare slabs gain in DFT.", "check_against_measurements": {"summary": "The works were compared with published values for 30 pairs. The 6 pairs of solid elements, whose values rest on estimated surface energies, were 0.27 J/m² off (root mean square), but the 24 of a metal on a carbide, nitride or boride, mostly measured as liquid drops and then raised by 28% (the median by which the solid metals' calculated surface energies exceed their liquids' measured surface tensions), were 1.3 J/m² too high on average, and their differences hardly beat predicting none (1.15 against 1.26 J/m²). The work functions of 41 faces, nearly all of elements, were 0.31 eV off, and 0.11 eV too low on average. Works between other compounds, and the distance, are unchecked. About a fifth of the library was added after this comparison: most of its magnets, ordered alloys and semimetals, every crystal of over 24 atoms, and those with Pr, Nd or a noble gas.", "properties": {"work of separation": {"bar": "missed, with an error in a change of 1.18 J/m², against a bar of 0.45 and 1.44 for predicting no change", "least_change_taken_as_resolved": "1.45 J/m²"}, "contact potential": {"bar": "missed, with an error in a change of 0.41 eV, against a bar of 0.30 and 0.82 for predicting no change", "least_change_taken_as_resolved": "0.45 eV"}}}, "warnings": ["Nothing tests how far the two crystals would react in time, or whether this interface could be grown. Other faces, endings or oxygen contents can give very different values."], "caution": "Some of these results are doubtful; see the notes after them.", "substrate": {"formula": "Nb3Pt", "space_group": "Pm-3n", "lattice_lengths_A": [5.159, 5.159, 5.159], "face": "(100)", "cells_in_the_ending": 1, "outer_planes_before_relaxing": "Nb, Nb₂Pt at 1.3 Å, Nb at 2.6 Å", "on_the_relaxed_bare_face": "each element's outermost atom lies at a depth of 0.0 Å for Nb and 1.0 Å for Pt", "bare_work_function_eV": 3.85}, "film": {"formula": "LaPt2", "space_group": "Fd-3m", "lattice_lengths_A": [7.801, 7.801, 7.801], "face": "(100)", "cells_in_the_ending": 1, "outer_planes_before_relaxing": "Pt₂, La at 1.0 Å, Pt₂ at 2.0 Å, La at 2.9 Å", "on_the_relaxed_bare_face": "each element's outermost atom lies at a depth of 0.0 Å for Pt and 0.4 Å for La", "note": "The lattice lengths are the unstrained crystal's, and the bare levels the strained film's.", "bare_work_function_eV": 4.05}, "fit": "4 cells of LaPt₂(100) on 5 of Nb₃Pt(100), with [01-1] along [012], in 133.1 Å² and 172 atoms; the film is strained by +4.6% and +4.6% in the plane and −5.8% along its normal", "values": {"work_of_separation_J_per_m2": 3.47, "shortest_distance_across_A": 2.51, "contact_potential_eV": 0.2}, "standard_errors": {"work_of_separation_J_per_m2": 0.13, "contact_potential_eV": 0.84, "shortest_distance_across_A": 0.01}, "definitions": {"work_of_separation_J_per_m2": "The energy to part the interface into two relaxed slabs, with the film still strained.", "shortest_distance_across_A": "The shortest distance between an atom of the substrate and one of the film.", "contact_potential_eV": "The film's work function less the substrate's, on the bare faces that join.", "standard_errors": "Rough allowances for tied endings, a field in a slab, charge in r²SCAN's bands or a semimetal's gap on the k-mesh. They aren't statistical, and leave out the method's own error."}, "search": ["the learned potential PET-MAD, with D3's dispersion, relaxed 96 placings of 6 pairs of endings, and has a work of separation of 3.80 J/m² for this one", "Nb₃Pt ends, before relaxing and in one cell of its face, in Nb, Nb₂Pt at 1.3 Å, Nb at 2.6 Å", "LaPt₂ ends, before relaxing and in one cell of its face, in Pt₂, La at 1.0 Å, Pt₂ at 2.0 Å, La at 2.9 Å"], "other_endings": ["in the same DFT with Nb₃Pt ending in Nb₂Pt, Nb at 1.3 Å, Nb₂Pt at 2.6 Å and LaPt₂ ending in La, Pt₂ at 1.0 Å, La at 2.0 Å, Pt₂ at 2.9 Å, which ranks 0.05 J/m² behind: contact potential −1.48 eV and work of separation 3.21 J/m², with a bare work function of 4.46 eV for Nb₃Pt, a bare work function of 2.97 eV for LaPt₂ and Pt–Nb nearest across (its joined cell's furthest atom, of La, moved 3.11 Å; less sure, for a rearranged joined cell and a rearranged bare slab)", "in the same DFT with Nb₃Pt ending in Nb₂Pt, Nb at 1.3 Å, Nb₂Pt at 2.6 Å and LaPt₂ ending in Pt, La at 1.0 Å, Pt₂ at 2.0 Å, La at 2.9 Å (the cut goes through a plane of Pt₂, and leaves it partly filled, with Pt), which ranks 0.15 J/m² behind: contact potential −0.85 eV and work of separation 3.29 J/m², with a bare work function of 4.46 eV for Nb₃Pt, a bare work function of 3.61 eV for LaPt₂ and Pt–Nb nearest across (its joined cell's furthest atom, of Pt, moved 2.59 Å; less sure, for a rearranged joined cell and a rearranged bare slab)", "another pair of endings ties with the first, in this ranking or in the potential's alone, so its values could have come first"], "bonding": "shortest distance across 2.51 Å (Pt–Nb, the film's atom first); contacts within 1.17 times their covalent radii and 0.7 Å of both atoms' shortest: Pt–Nb 27.1 per nm² at 2.51–3.15 Å, Pt–Pt 4.5 per nm² at 2.69–2.89 Å, La–Nb 4.5 per nm² at 3.02–3.54 Å, La–Pt 0.8 per nm² at 3.11 Å", "structure": {"cell_A": [[5.159, 10.318, 0.0], [-10.318, 5.159, 0.0], [0.0, 0.0, 35.84]], "symbols": "Nb Nb Pt Nb Nb Nb Pt Nb Nb Nb Pt Nb Nb Nb Pt Nb Nb Nb Pt Nb Nb Nb Pt Nb Nb Nb Pt Nb Nb Nb Pt Nb Nb Nb Pt Nb Nb Nb Pt Nb Nb Nb Pt Nb Nb Nb Pt Nb Nb Nb Pt Nb Nb Nb Pt Nb Nb Nb Pt Nb Nb Nb Pt Nb Nb Nb Pt Nb Nb Nb Pt Nb Nb Nb Pt Nb Nb Nb Pt Nb Nb Nb Pt Nb Nb Nb Pt Nb Nb Nb Pt Nb Nb Nb Pt Nb Nb Nb Pt Nb La Pt Pt La Pt Pt La Pt Pt La Pt Pt La Pt Pt La Pt Pt La Pt Pt La Pt Pt La Pt Pt La Pt Pt La Pt Pt La Pt Pt La Pt Pt La Pt Pt La Pt Pt La Pt Pt La Pt Pt La Pt Pt La Pt Pt La Pt Pt La Pt Pt La Pt Pt La Pt Pt La Pt Pt", "substrate_atoms": 100, "positions_from_the_learned_potential_A": [[-3.9, 5.17, 6.67], [-1.27, 5.18, 6.67], [-2.59, 7.75, 6.73], [-5.17, 7.75, 7.68], [-2.58, 6.45, 9.15], [-2.59, 9.04, 9.15], [-5.16, 5.16, 9.16], [-5.16, 7.74, 10.34], [-3.87, 5.16, 11.68], [-1.29, 5.16, 11.68], [-2.58, 7.74, 11.68], [-5.18, 7.74, 12.94], [-2.61, 6.45, 14.24], [-2.61, 9.02, 14.2], [-5.17, 5.13, 14.24], [-5.18, 7.72, 15.5], [-3.84, 5.22, 16.77], [-1.18, 5.24, 16.78], [-2.57, 7.71, 16.81], [-5.54, 7.46, 18.04], [-3.9, 10.33, 6.67], [-1.27, 10.34, 6.67], [-2.59, 12.91, 6.73], [-5.17, 12.91, 7.68], [-2.58, 11.61, 9.15], [-7.74, 3.88, 9.15], [-5.16, 10.32, 9.16], [-5.16, 12.9, 10.34], [-3.87, 10.32, 11.68], [-1.29, 10.32, 11.68], [-2.58, 12.9, 11.68], [-5.15, 12.92, 12.98], [-2.65, 11.61, 14.2], [-2.65, 14.17, 14.3], [-5.15, 10.35, 14.26], [-5.15, 12.86, 15.82], [-3.85, 10.11, 16.92], [-1.29, 10.25, 16.49], [-2.53, 12.72, 16.73], [3.18, 6.82, 18.83], [-9.05, 5.17, 6.67], [-6.42, 5.18, 6.67], [-7.75, 7.75, 6.73], [-0.01, 2.59, 7.68], [-7.74, 6.45, 9.15], [-7.74, 9.04, 9.15], [-0.0, 0.0, 9.16], [-0.0, 2.58, 10.34], [-9.03, 5.16, 11.68], [-6.45, 5.16, 11.68], [-7.74, 7.74, 11.68], [-0.0, 2.54, 12.96], [-7.74, 6.43, 14.27], [-7.76, 9.03, 14.19], [5.15, 10.31, 14.33], [-0.03, 2.54, 15.57], [-9.11, 5.01, 16.93], [-6.47, 5.04, 16.79], [-7.85, 7.82, 16.69], [-0.02, 2.36, 18.17], [1.26, 5.17, 6.67], [-6.42, 10.34, 6.67], [2.57, 7.75, 6.73], [-0.01, 7.75, 7.68], [2.57, 6.45, 9.15], [2.57, 9.04, 9.15], [-0.0, 5.16, 9.16], [-0.0, 7.74, 10.34], [1.29, 5.16, 11.68], [-6.45, 10.32, 11.68], [2.58, 7.74, 11.68], [0.0, 7.72, 12.92], [2.64, 6.47, 14.23], [2.65, 9.07, 14.21], [0.02, 5.14, 14.24], [-0.02, 7.77, 15.48], [1.35, 5.18, 16.81], [-6.41, 10.24, 16.78], [2.45, 7.85, 16.6], [-0.12, 8.04, 18.1], [1.26, 10.33, 6.67], [3.89, 10.34, 6.67], [-2.59, 2.59, 6.73], [-5.17, 2.59, 7.68], [-2.58, 1.29, 9.15], [-2.59, 3.88, 9.15], [-0.0, 10.32, 9.16], [-5.16, 2.58, 10.34], [1.29, 10.32, 11.68], [3.87, 10.32, 11.68], [-2.58, 2.58, 11.68], [-0.03, 12.91, 12.96], [-2.62, 1.33, 14.27], [-2.59, 3.89, 14.19], [0.06, 10.33, 14.16], [-5.19, 2.63, 15.69], [1.23, 10.51, 16.86], [3.8, 10.35, 16.91], [-2.56, 2.72, 16.64], [-4.65, 3.42, 18.61], [-5.82, 7.93, 29.17], [-3.14, 9.81, 28.3], [-0.77, 8.62, 28.3], [-3.25, 6.64, 27.44], [-3.88, 11.82, 26.59], [-5.19, 9.19, 26.59], [-1.95, 9.22, 25.62], [-1.95, 5.99, 24.71], [-4.52, 7.27, 24.72], [-4.59, 10.53, 23.81], [-2.48, 7.87, 22.82], [-1.2, 10.45, 22.79], [-5.61, 7.71, 21.92], [-3.36, 9.91, 21.26], [-0.59, 8.41, 20.82], [-2.95, 6.89, 19.78], [-4.53, 12.3, 18.54], [-5.06, 9.61, 19.25], [-3.24, 13.09, 29.17], [-5.72, 4.65, 28.3], [-3.34, 3.46, 28.3], [-0.67, 11.79, 27.44], [-6.46, 6.66, 26.59], [-7.77, 4.03, 26.59], [-4.53, 4.06, 25.62], [0.63, 11.15, 24.71], [-1.94, 12.43, 24.72], [-7.04, 5.27, 23.87], [-5.22, 2.82, 22.92], [-3.87, 5.36, 22.83], [-3.05, 12.98, 21.87], [-5.68, 4.69, 20.87], [-3.32, 3.32, 21.14], [-1.28, 11.07, 19.49], [-7.78, 6.36, 18.93], [-2.31, 13.99, 19.12], [-0.66, 5.35, 29.17], [2.02, 7.23, 28.3], [-5.92, 11.2, 28.3], [1.91, 4.06, 27.44], [1.28, 9.24, 26.59], [-0.03, 6.61, 26.59], [3.21, 6.64, 25.62], [-7.11, 8.57, 24.71], [0.63, 4.69, 24.72], [0.64, 7.92, 23.75], [2.64, 5.34, 22.91], [3.8, 8.02, 22.9], [-0.7, 5.2, 21.92], [1.9, 7.21, 21.09], [-5.75, 11.39, 21.08], [-8.09, 9.05, 20.18], [2.04, 9.2, 19.11], [0.34, 5.75, 19.18], [1.92, 10.51, 29.17], [-0.56, 2.07, 28.3], [-8.5, 6.04, 28.3], [4.49, 9.22, 27.44], [-1.3, 4.08, 26.59], [-2.61, 1.45, 26.59], [0.63, 1.48, 25.62], [-4.53, 13.73, 24.71], [3.21, 9.85, 24.72], [-1.99, 2.69, 23.8], [-0.08, 0.27, 22.92], [1.26, 2.77, 22.88], [1.75, 10.59, 21.78], [-0.64, 2.24, 20.92], [-8.23, 5.81, 21.38], [-5.49, 14.76, 20.1], [-1.91, 4.13, 19.03], [-2.67, 1.5, 19.08]], "relaxed_positions_A": [[-3.9, 5.17, 6.67], [-1.27, 5.18, 6.67], [-2.59, 7.75, 6.73], [-5.17, 7.75, 7.68], [-2.58, 6.45, 9.15], [-2.59, 9.04, 9.15], [-5.16, 5.16, 9.16], [-5.16, 7.74, 10.34], [-3.87, 5.16, 11.68], [-1.29, 5.16, 11.68], [-2.58, 7.74, 11.68], [-5.16, 7.73, 12.94], [-2.59, 6.46, 14.31], [-2.57, 9.04, 14.24], [-5.14, 5.16, 14.25], [-5.17, 7.75, 15.52], [-3.82, 5.18, 16.82], [-1.21, 5.25, 16.81], [-2.62, 7.75, 16.9], [-5.45, 7.56, 18.08], [-3.9, 10.33, 6.67], [-1.27, 10.34, 6.67], [-2.59, 12.91, 6.73], [-5.17, 12.91, 7.68], [-2.58, 11.61, 9.15], [-7.74, 3.88, 9.15], [-5.16, 10.32, 9.16], [-5.16, 12.9, 10.34], [-3.87, 10.32, 11.68], [-1.29, 10.32, 11.68], [-2.58, 12.9, 11.68], [-5.17, 12.92, 12.99], [-2.61, 11.6, 14.2], [-2.62, 14.18, 14.26], [-5.13, 10.33, 14.22], [-5.15, 12.87, 15.74], [-3.89, 10.2, 16.85], [-1.27, 10.21, 16.57], [-2.46, 12.77, 16.65], [3.25, 6.77, 18.85], [-9.05, 5.17, 6.67], [-6.42, 5.18, 6.67], [-7.75, 7.75, 6.73], [-0.01, 2.59, 7.68], [-7.74, 6.45, 9.15], [-7.74, 9.04, 9.15], [-0.0, 0.0, 9.16], [-0.0, 2.58, 10.34], [-9.03, 5.16, 11.68], [-6.45, 5.16, 11.68], [-7.74, 7.74, 11.68], [-0.0, 2.56, 12.97], [-7.74, 6.42, 14.29], [-7.74, 9.02, 14.23], [5.17, 10.32, 14.34], [0.0, 2.55, 15.59], [-9.04, 5.01, 16.99], [-6.43, 5.1, 16.78], [-7.84, 7.74, 16.78], [0.01, 2.37, 18.18], [1.26, 5.17, 6.67], [-6.42, 10.34, 6.67], [2.57, 7.75, 6.73], [-0.01, 7.75, 7.68], [2.57, 6.45, 9.15], [2.57, 9.04, 9.15], [-0.0, 5.16, 9.16], [-0.0, 7.74, 10.34], [1.29, 5.16, 11.68], [-6.45, 10.32, 11.68], [2.58, 7.74, 11.68], [0.02, 7.73, 12.95], [2.63, 6.48, 14.25], [2.6, 9.07, 14.23], [0.02, 5.16, 14.23], [-0.05, 7.76, 15.55], [1.33, 5.16, 16.78], [-6.43, 10.22, 16.75], [2.42, 7.83, 16.63], [-0.07, 8.0, 18.22], [1.26, 10.33, 6.67], [3.89, 10.34, 6.67], [-2.59, 2.59, 6.73], [-5.17, 2.59, 7.68], [-2.58, 1.29, 9.15], [-2.59, 3.88, 9.15], [-0.0, 10.32, 9.16], [-5.16, 2.58, 10.34], [1.29, 10.32, 11.68], [3.87, 10.32, 11.68], [-2.58, 2.58, 11.68], [-0.01, 12.93, 12.96], [-2.56, 1.31, 14.25], [-2.57, 3.89, 14.23], [0.05, 10.36, 14.19], [-5.14, 2.61, 15.66], [1.27, 10.49, 16.88], [3.83, 10.32, 16.94], [-2.54, 2.66, 16.64], [-4.67, 3.32, 18.6], [-5.91, 7.97, 29.22], [-3.23, 9.85, 28.36], [-0.85, 8.66, 28.36], [-3.33, 6.68, 27.49], [-3.96, 11.86, 26.64], [-5.28, 9.23, 26.65], [-2.03, 9.26, 25.68], [-2.04, 6.03, 24.77], [-4.61, 7.32, 24.78], [-4.65, 10.6, 23.84], [-2.58, 7.92, 22.93], [-1.32, 10.51, 22.88], [-5.65, 7.76, 21.99], [-3.42, 9.86, 21.26], [-0.72, 8.49, 20.94], [-2.96, 6.8, 19.84], [-4.54, 12.44, 18.46], [-5.1, 9.76, 19.23], [-3.33, 13.13, 29.22], [-5.81, 4.69, 28.36], [-3.43, 3.5, 28.36], [-0.75, 11.84, 27.49], [-6.54, 6.7, 26.64], [-7.86, 4.07, 26.65], [-4.61, 4.1, 25.68], [0.54, 11.19, 24.77], [-2.03, 12.47, 24.78], [-7.11, 5.28, 23.89], [-5.29, 2.85, 22.94], [-3.96, 5.4, 22.87], [-3.06, 13.02, 21.85], [-5.78, 4.77, 20.88], [-3.42, 3.37, 21.12], [-1.38, 11.02, 19.47], [-7.57, 6.3, 19.03], [-2.28, 13.92, 19.07], [-0.75, 5.4, 29.22], [1.93, 7.27, 28.36], [-6.01, 11.24, 28.36], [1.83, 4.1, 27.49], [1.2, 9.28, 26.64], [-0.12, 6.65, 26.65], [3.13, 6.68, 25.68], [-7.19, 8.61, 24.77], [0.55, 4.74, 24.78], [0.58, 7.96, 23.76], [2.53, 5.4, 22.96], [3.69, 8.06, 22.93], [-0.72, 5.19, 21.96], [1.81, 7.22, 21.06], [-5.81, 11.36, 21.2], [-8.08, 9.02, 20.18], [2.14, 9.19, 19.1], [0.33, 5.65, 19.2], [1.83, 10.55, 29.22], [-0.65, 2.11, 28.36], [-8.59, 6.08, 28.36], [4.41, 9.26, 27.49], [-1.38, 4.12, 26.64], [-2.7, 1.49, 26.65], [0.55, 1.52, 25.68], [-4.62, 13.77, 24.77], [3.13, 9.89, 24.78], [-2.1, 2.71, 23.8], [-0.15, 0.31, 23.0], [1.14, 2.85, 22.96], [1.69, 10.58, 21.76], [-0.7, 2.27, 20.96], [-8.31, 5.96, 21.47], [-5.46, 14.82, 20.16], [-1.91, 4.09, 19.07], [-2.69, 1.5, 19.13]], "largest_force_eV_per_A": 0.04}, "notes_on_the_results": {"warnings": ["The joined cell has rearranged, moving an atom of Nb in Nb₃Pt by 2.3 Å and an atom of La in LaPt₂ by 1.2 Å, and another search could end elsewhere."]}, "run_times": ["structure search with the learned potential PET-MAD and D3 (172 atoms): 704 s on 16 vCPUs (AMD EPYC).", "r²SCAN+rVV10 relaxation of a slab in our DFT code, 8 runs (72 to 172 atoms): 130 to 2,348 s each on 16 vCPUs (Intel Xeon).", "r²SCAN+rVV10 single point of a slab in our DFT code, 3 runs (172 atoms): 340 to 776 s each on 60 vCPUs (AMD EPYC, Intel Xeon).", "r²SCAN+rVV10 single point of a slab in our DFT code, 5 runs (72 to 100 atoms): 175 to 433 s each on 16 vCPUs (Intel Xeon)."]}